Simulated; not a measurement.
{"step": "SiHI2* → SiHI* + I*", "face": "tetragonal MoSi₂(112)", "about": "Part of a network of reactions for the thermal atomic layer deposition of MoSi2 on itself. The slab was cut from the crystal at rev-vdW-DF2's lattice (a = 3.215, c = 7.867 Å), and is 8.3 Å thick, with its lowest 57% of atoms held and Si outermost. In rev-vdW-DF2 it had the lowest surface energy of 19 endings of 9 low-index faces that aren't polar, each in its smallest cell, at chemical potentials midway between those of the film's equilibria with its two neighbouring solids. In rev-vdW-DF2's tests of this slab with Cl, CO and an adatom, a finer k-mesh than the energies' moved an energy of adsorption by up to 0.02 eV (1.8%), a wider cell (where the site was the same) by 0.03 eV (2.3%), and more held layers by 0.09 eV (7.4%), where the percentages are of those energies' mean size. Its outer atoms shift off their symmetric places, in patterns that lie within 0.02 eV a cell of one another. The film is taken to be this form of the crystal, though it may grow in another, or be amorphous.", "method": "Plane-wave PAW DFT in our DFT code. rev-vdW-DF2 made the structures and vibrations, from starts that learned potentials proposed, and r²SCAN+rVV10, optB88-vdW and RPBE are single points on those structures. optB88-vdW is close kin to rev-vdW-DF2, so their agreement shows little, and RPBE has no dispersion, so it binds large fragments too weakly. A star marks what is adsorbed. Each fragment is alone in its cell on a clean face, where a film that grows is crowded and rough. Energies are electronic, with no zero-point energy unless they say so. The slab is Mo24Si60, with its lowest 48 atoms held, in a cell of 1.24 nm² by 25 Å, with a dipole correction. Its k-mesh is 2×2 shifted for structures and 3×3 for energies, which are extrapolated from a Gaussian smearing of 0.2 eV. Each energy had a search for lower electronic states. rev-vdW-DF2's also tested for a magnet, and the other methods have spin only where it found one. Wavenumbers are with the slab held still, so by the reduced mass the stretch of a bond to one of its atoms is too low, by up to about half where that atom is much the lighter. Reactants and products are each at their lowest found, and apart, from runs that aren't among those timed here. Atoms count as bonded within 1.22 times the sum of their covalent radii plus 0.1 Å, and hollows of different stacking aren't told apart.", "search": "The learned potential PET-MAD began 18 scans and 40 guesses with the bonds half made, and refined the lowest, which it also tried at 24 other places. Another learned potential climbed from 32 copies of the lowest tops. DFT tried 2 of the lowest paths, and a lower one may exist. Moves between sites and conformers are taken to be faster than the step. One calculator jumped between all these structures, which is the likely cause of any warning on its trajectory's energy.", "known_errors": ["Against 15 barriers of small molecules on Ru, Rh, Ir and NiAl, derived from measurements (three are those of functionals that match molecular beams, one of them RPBE), the mean absolute error was 0.41 eV (46% of the mean size) in rev-vdW-DF2, 0.50 (55%) in r²SCAN+rVV10, 0.35 (39%) in optB88-vdW and 0.16 (18%) in RPBE. On average rev-vdW-DF2 put the 7 from the gas 0.56 eV (77%) too low, the 5 splittings on the surface 0.29 eV (31%) too low and the 3 recombinations 0.28 eV (22%) too high. In rev-vdW-DF2, 29 differences between them of over 0.2 eV (0.87 on average) were 58% off, and 86% had the right sign. So rev-vdW-DF2 missed our pass mark (0.2 eV and 25%, with differences under 50% off and 85% right in sign). RPBE met it. Trends between faces are barely tested. No measured case had a halogen, a precursor or a large ligand, or was on Mo or a silicide.", "A random 162 steps were searched again on PET-MAD alone, about three times as hard and from another seed. In rev-vdW-DF2 its top was over 0.1 eV lower (about 14% of a typical barrier) in 24, and that much higher in 11. Only 10 of the lower ones were converged saddles that lead to the products, and those were at most 0.5 eV lower.", "As a test of the program alone, VASP made r²SCAN+rVV10 single points on the same structures for 1099 steps of smaller fragments without spin. Its barriers differed from our DFT code's by a mean 0.004 eV (0.6% of their mean size), and by at most 0.03."], "outcome": "The top is a saddle that was converged on DFT's forces, with a negative curvature along its mode. DFT relaxations from its two sides gave the structures before and after it. Those could stop at 0.05 eV/Å, so either may be a shelf and no true minimum.", "top_above_the_reactants_eV": {"rev-vdW-DF2": 0.01, "r²SCAN+rVV10": 0.09, "optB88-vdW": 0.15, "RPBE": 0.17, "range": "0.16 eV, 152% of their mean size (0.14 eV without RPBE)"}, "reaction_energy_eV": {"rev-vdW-DF2": -0.49, "r²SCAN+rVV10": -0.57, "optB88-vdW": -0.42, "RPBE": -0.45, "range": "0.15 eV, 31% of their mean size (0.15 eV without RPBE)", "signs": "agree"}, "rates": {"about": "By transition-state theory, at kT/h over the highest in free energy of the top and the two sides, with no tunnelling, diffusion or count of equivalent paths. Where two fragments meet, a constant is per site, and is to be multiplied by both coverages. The adsorbate's atoms vibrate harmonically on a rigid slab, with imaginary modes and those under 50 cm⁻¹ raised to that, which understates the entropy of what is loosely bound.", "°C": [200, 300, 400], "forward": {"rev-vdW-DF2_zero_point_change_to_the_top_eV": -0.02, "rev-vdW-DF2_prefactor_over_the_top_at_300_°C_per_s": "1.5e+12", "log10_rate_constant_per_s": {"rev-vdW-DF2": [12.3, 12.3, 12.3], "r²SCAN+rVV10": [11.4, 11.5, 11.7], "optB88-vdW": [10.8, 11.0, 11.2], "RPBE": [10.5, 10.8, 11.0], "range": [1.8, 1.5, 1.3], "range_without_RPBE": [1.5, 1.3, 1.1]}}, "backward": {"rev-vdW-DF2_zero_point_change_to_the_top_eV": -0.01, "rev-vdW-DF2_prefactor_over_the_top_at_300_°C_per_s": "2.1e+12", "log10_rate_constant_per_s": {"rev-vdW-DF2": [7.1, 8.0, 8.7], "r²SCAN+rVV10": [5.4, 6.6, 7.5], "optB88-vdW": [6.4, 7.4, 8.2], "RPBE": [5.8, 6.9, 7.8], "range": [1.7, 1.4, 1.2], "range_without_RPBE": [1.7, 1.4, 1.2]}}}, "in_rev-vdW-DF2": {"apart": {"SiHI2*": "Si to 1 Si", "I*": "I to 1 Si", "SiHI*": "Si to 1 Mo and 1 Si"}, "along_the_path": {"before": {"eV_against_the_top_on_the_structures_mesh": -0.04, "parting_Si2–I4_Å": 2.65, "bonded": "I to 1 Si (×2); Si to 1 Mo and 2 Si"}, "top": {"eV_against_the_top_on_the_structures_mesh": 0.0, "parting_Si2–I4_Å": 2.75, "bonded": "I to 1 Si (×2); Si to 1 Mo and 1 Si"}, "after": {"eV_against_the_top_on_the_structures_mesh": -0.44, "parting_Si2–I4_Å": 3.58, "bonded": "Si to 1 Mo and 1 Si; I to 1 Si"}}, "at_the_top": {"bonds_to_the_slab_Å": {"I1–Si(s)": [3.11], "Si2–Mo(s)": [2.5], "Si2–Si(s)": [2.59], "I4–Si(s)": [2.71]}, "own_bonds_Å": {"I1–Si2": 2.58, "Si2–H3": 1.5, "Si2–I4": 2.75}, "bader_charge_e": -0.27, "bader_charges_e": {"I1": -0.4, "Si2": 1.11, "H3": -0.62, "I4": -0.36}, "work_function_eV": {"clean": 4.58, "with_it": 4.6}, "d_band_centre_of_the_bonded_atoms_when_clean_eV": -0.28, "largest_move_of_a_slab_atom_Å": 0.57, "wavenumbers_cm-1": "19i 27 40 63 73 92 174 244 309 582 691 2094", "structure_Å": "I1 0.00 0.00 2.85; Si2 2.08 -0.30 1.36; H3 2.60 -1.57 1.95; I4 3.74 1.44 2.70; Si(s) 0.07 -1.10 -0.06; Mo(s) 1.97 0.30 -1.06; Si(s) 3.93 1.77 0.02"}}, "run_times": ["a search for a fragment's poses with the learned potential PET-MAD (88 atoms): 358 s on 16 vCPUs (AMD EPYC).", "a search for a step's saddles with the learned potential PET-MAD (88 atoms): 1,248 s on 16 vCPUs (AMD EPYC).", "rev-vdW-DF2 search for a saddle and its ends in our DFT code, with the learned potential PET-MAD choosing the steps, 2 runs (88 atoms): 385 to 505 s each on 16 vCPUs (AMD EPYC, Intel Xeon).", "rev-vdW-DF2 relaxation of a slab in our DFT code (84 atoms): 23 s on 16 vCPUs (AMD EPYC).", "rev-vdW-DF2 single point on a slab in our DFT code, with a search for lower electronic states, 3 runs (84 to 88 atoms): 16 to 277 s each on 16 vCPUs (AMD EPYC).", "r²SCAN+rVV10 single point on a slab in our DFT code, with a search for lower electronic states, 2 runs (84 to 88 atoms): 92 to 155 s each on 16 vCPUs (AMD EPYC).", "optB88-vdW single point on a slab in our DFT code, with a search for lower electronic states, 2 runs (84 to 88 atoms): 29 to 48 s each on 16 vCPUs (AMD EPYC).", "RPBE single point on a slab in our DFT code, with a search for lower electronic states, 2 runs (84 to 88 atoms): 41 s each on 16 vCPUs (AMD EPYC).", "searches for saddles and their ends with a learned potential, and not DFT (88 atoms): 18 s on one shared H100.", "rev-vdW-DF2 force constants of an adsorbate by finite differences in our DFT code (88 atoms): 296 s on 16 vCPUs (AMD EPYC)."]}